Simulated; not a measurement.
{"formula": "Pt5InSi", "space_group": "P4/mmm", "property": "orbital make-up of the electronic states", "method": {"name": "r²SCAN, with Löwdin's projections of the states", "program": "our DFT code", "known_error": "In our tests on 61 crystals, our DFT code and VASP agreed within 0.05 eV on a centre and 1 point on a share nine times in ten, but another choice of orbitals often changes a share by 10 to 60% of itself, and typically moves a centre by 0.1 eV, or by 0.3 for an early metal's d and 0.7 for a metal's p."}, "notes": ["Our DFT code projects the states on free atoms' orbitals, made orthogonal by Löwdin's method, and our own script averages over energy, so counts and shares are approximate.", "A shell's centre is the mean energy of the middle 80% of its filled states, over all its element's atoms, and its marks are the means around their 10% and 90% points. Its count includes its share of the bonds, so a formally empty shell has one too.", "Energies are from the Fermi level, and states are counted down to −12 eV, or −17 for In 5s, In 5p and Si 3p. A shell may have gaps between its marks, so its centre is a mean and needn't be a level. Weight in a distant band can pull a mark far out, and the centre too.", "Densities of states are of both spins, and are converged to about 5%, except beside narrow peaks and in dips. Those at the Fermi level are averaged over about 0.1 eV, so beside a steep edge they take in its tail.", "The rest of the states lies in shells that aren't named, such as most elements' outer s, or in no orbital, as between the atoms. Most metals' empty p shells aren't projected on, so their neighbours' counts and shares take in part of that weight.", "These states are calculated without spin–orbit coupling, which would split In 5p and Pt 5d."], "values": {"filled_shells": {"Pt 5d": {"electrons_per_atom": 9.0, "centre_eV": -3.19, "lower_mark_eV": -5.7, "upper_mark_eV": -1.0}, "In 5s": {"electrons_per_atom": 1.1, "centre_eV": -6.66, "lower_mark_eV": -8.8, "upper_mark_eV": -1.0}, "In 5p": {"electrons_per_atom": 2.1, "centre_eV": -4.47, "lower_mark_eV": -7.5, "upper_mark_eV": -1.3}, "Si 3p": {"electrons_per_atom": 2.8, "centre_eV": -4.91, "lower_mark_eV": -7.2, "upper_mark_eV": -0.9}}, "states_at_the_fermi_level_per_eV_per_atom": 0.42, "mean_states_per_eV_per_atom_in_ranges_from_the_fermi_level": {"−1.5 to 0 eV": 0.93, "−0.3 to 0 eV": 0.51, "0 to 0.3 eV": 0.28, "0 to 1.5 eV": 0.21}, "shares_at_the_fermi_level_percent": {"Pt 5d": 73, "Si 3p": 8, "In 5s": 4, "In 5p": 4, "the rest": 10}, "states_at_the_fermi_level_per_eV_per_atom_of_its_element": {"Pt 5d": 0.43, "In 5s": 0.13, "In 5p": 0.12, "Si 3p": 0.23}}, "structure": {"cell": {"a": 3.96, "c": 7.093}, "sites": [["Pt", "1a", 0, 0, 0], ["Pt", "4i", 0, 0.5, 0.2968], ["In", "1c", 0.5, 0.5, 0], ["Si", "1b", 0, 0, 0.5]], "relaxed_in": "r²SCAN", "starting_structure": "a calculated one from the Materials Project"}, "ground_state": {"method": "r²SCAN", "program": "our DFT code", "energy_above_hull_meV_per_atom": 0, "magnetic_order": "none"}, "notes_on_the_results": {"notes": ["Within 1.5 eV of the Fermi level the density of states, per eV and atom and averaged over about 0.1 eV, is highest (1.63) at −1.45 eV. Within 1.5 eV of the Fermi level it is lowest (0.13) at +0.65 eV."]}, "run_times": {"this_property": ["Our DFT code, r²SCAN single point with density of states (7 atoms, 405 k-points, 2,890-point k-mesh for the density of states): 36 s on 4 vCPUs (Intel Xeon)."]}}